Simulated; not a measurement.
{"formula": "InGa3O6", "space_group": "P-1", "property": "a calculation that gave no result", "of": {"calculation": "a search for hops in a learned potential", "settings": {"ion": "In", "by": "interstitial"}}, "method": {"name": "a search for hops in a learned potential, for the crystal as relaxed in r²SCAN", "program": "UPET 0.3.1, and the DFT code"}, "notes": ["The remaining notes are on the crystal's structure and ground state.", "The gap in r²SCAN is typically 20 to 30% too narrow, by our tests."], "structure": {"cell": {"a": 6.289, "b": 6.498, "c": 6.677, "alpha": 72, "beta": 61.95, "gamma": 75.79}, "sites": [["In", "2i", 0.0768, 0.3118, 0.195], ["Ga", "2i", 0.1081, 0.1729, 0.7089], ["Ga", "2i", 0.4052, 0.8117, 0.2941], ["Ga", "2i", 0.4222, 0.6883, 0.8169], ["O", "2i", 0.0628, 0.6664, 0.0614], ["O", "2i", 0.1295, 0.9665, 0.2635], ["O", "2i", 0.2392, 0.3233, 0.4042], ["O", "2i", 0.3013, 0.6778, 0.6035], ["O", "2i", 0.3683, 0.0101, 0.7688], ["O", "2i", 0.4555, 0.3527, 0.9321]], "relaxed_in": "r²SCAN", "starting_structure": "an ordered model of a disordered alloy, made by putting other elements into a structure from the Materials Project or the Crystallography Open Database and relaxing it with the learned potential PET-OMat"}, "ground_state": {"method": "r²SCAN", "program": "dft", "energy_above_hull_meV_per_atom": 12, "magnetic_order": "none"}, "notes_on_the_results": {"notes": ["No barrier is given for interstitial In, since the search in the learned potential failed to reach the saddle of a hop that may decide the barrier, and a second search, in PET-OMat, gave no sound path either. So DFT had no sound path to calculate. The search ran in the learned potential PET-MAD, in a supercell of 80 atoms that repeats every 9.7 Å, with the crystal's lattice held. The interstitial and its saddles were then relaxed again in a cell of 320 atoms (15.7 Å), whose energies are given. The potential has no notion of charge. The interstitial can rest in several forms. Form A is at (0.64, 0.22, 0.10), with 3 O at 1.98 to 2.07 Å, 3 more O at 2.42 to 2.49 Å and 3 Ga at 2.74 to 3.02 Å (1 atom of Ga has moved 1.9 Å). Form B, which is 0.06 eV lower, is at (0.59, 0.06, 0.79), with 4 O at 1.99 to 2.31 Å, 2 more O at 2.64 to 2.71 Å and 3 Ga at 2.81 to 3.14 Å (2 atoms of Ga have moved up to 2.0 Å). Form C, which is 0.56 eV higher, is at (0.47, 0.99, 0.02), with 6 O at 2.06 to 2.28 Å and 4 Ga at 2.88 to 3.10 Å (2 atoms of Ga have moved up to 1.5 Å). Form D, which is 0.60 eV higher, is at (0.46, 0.43, 0.35), with 4 O at 2.04 to 2.25 Å and 2 Ga at 2.48 to 2.80 Å (1 atom of Ga has moved 1.1 Å). Energies are counted from the interstitial's lowest form. The interstitial's lowest hops are one from form B to form C, of 1.33 Å, with its saddle at 0.34 eV in the smaller cell; one from form D to form D, of 2.63 Å, at 1.20 eV (0.95 in the smaller cell); one from form B to form D, of 3.73 Å, at 1.68 eV (2.56 in the smaller cell); one from form B to form D, of 4.55 Å, at 1.74 eV; one from form B to form D, in which 2 atoms move together, by 3.75 and 2.78 Å, at 2.00 eV. A saddle that is given only for the smaller cell couldn't be followed into the larger. Of 40 candidate hops, 10 were followed to a saddle. As the potential relaxes them, without DFT, the hops that it followed to a saddle cross the crystal along [011] at 1.68 eV, which fails a check and may be far off. That figure doesn't count as a value. As the potential relaxes it, a form of the interstitial has equivalent places 0.4 Å apart, which the search counts as one. No saddle was sought for the step between them, so if the path needs that step, the barrier may be higher. Halfway along, and roughly relaxed by the potential in the smaller cell, one hop whose saddle wasn't reached lies at 1.20 eV. The search broke down there, so that is no result. Its band had its highest image at 20.70 eV when given up, which is no result either. The search was then repeated with PET-OMat as the potential. As the potential relaxes them, without DFT, the hops that it followed to a saddle cross the crystal along a at 1.19 eV, which is at best an upper limit. That figure doesn't count as a value. Halfway along, and roughly relaxed by the potential in the smaller cell, 2 hops whose saddles weren't reached lie at 0.33 eV (though its saddle is probably over 0.37) and 0.61 eV. The search broke down there, so that is no result. Their bands had their highest images at 42.32 eV and 1.90 eV when given up, which is no result either. Every barrier, place, length and energy here, but the perfect crystal's, comes from structures that the learned potential relaxed and DFT didn't. Fixed settings of the search for hops, unless a run says otherwise: BFGS relaxes the defect's forms to 0.015 eV/Å or for 150 steps, whichever comes first. A band starts with 5 to 9 images between its ends, and has springs of 1 eV/Å² and the improved tangent. FIRE moves it to 0.3 eV/Å or for 25 steps, and then, with its top image climbing and looser limits for the others, to 0.04 eV/Å or for 80 steps. A band that passes a resting place is split there. A top image that hasn't settled is then moved on its own, by BFGS. A hop is given up if its ends relax to other places, if over 0.12 eV/Å is left on its top image, or if an atom jumps over 2.2 Å between images. In a larger cell BFGS relaxes each form and saddle to 0.01 eV/Å or for 110 steps, with a saddle kept from moving along its band. Any band still running 120 minutes into the search is stopped, and so is any relaxation at 180 minutes. Within one search, any second potential only recalculates the energies, with no atom moved, and its figures aren't given here."]}, "run_times": {"this_calculation": ["The learned potential PET-MAD, relaxations and nudged elastic bands for an interstitial's hops (81 atoms, at least 10 paths, minima and saddles relaxed again with 321 atoms): 1.9 h on 16 vCPUs (Intel Xeon).", "The learned potential PET-OMat, relaxations and nudged elastic bands for an interstitial's hops (81 atoms, at least 12 paths, minima and saddles relaxed again with 321 atoms): 1.8 h on 16 vCPUs (AMD EPYC).", "Together these used 60 vCPU-hours."]}}